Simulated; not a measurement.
{"formula": "Sr6Au2N3Cl", "space_group": "P-3m1", "property": "effective masses", "method": {"name": "r²SCAN without spin–orbit coupling or phonons, as the bare bands' conductivity masses, averaged over each edge's carriers at 300 K", "program": "The DFT code and BoltzTraP2 26.3.1", "known_error": "We have no test on bands as narrow as its holes', whose masses depend strongly on the functional, and whose real carriers often hop as small polarons, while in our tests the electrons' masses of 12 semiconductors were 8% off HSE06's."}, "notes": ["A carrier's mass is the harmonic mean over directions.", "The distance to the next band is the least at one k-point, among the states within 0.1 eV of the edge.", "Spin–orbit coupling on its heavy atoms can change the masses markedly.", "Values are capped at 50 mₑ. A heavier mass is only rough, and the interpolation's noise can make it far too light.", "The remaining notes are on the crystal's structure and ground state.", "With spin–orbit coupling a gap in r²SCAN is usually too narrow, so it needn't be nearer the real one than the gap without."], "caution": "The crystal's structure or ground state is in some doubt; see the notes after the results.", "values": {"electron_mass_mₑ": 0.36, "electron_masses_by_direction_mₑ": {"in the ab plane": 0.24, "along c": 13}, "electron_density_of_states_mass_mₑ": 1.2, "effective_density_of_conduction_states_at_300_K_per_cm3": 3.4e+19, "conduction_bottom_at": "M", "distance_to_the_next_conduction_band_eV": 0.18, "hole_mass_mₑ": 18, "hole_masses_by_direction_mₑ": {"in the ab plane": 13, "along c": "over 50"}, "hole_density_of_states_mass_mₑ": 28, "effective_density_of_valence_states_at_300_K_per_cm3": 3.6e+21, "valence_top_at": "M", "distance_to_the_next_valence_band_eV": 0.0}, "structure": {"cell": {"a": 3.882, "c": 21.91}, "sites": [["Sr", "2c", 0, 0, 0.2776], ["Sr", "2d", "1/3", "2/3", 0.0617], ["Sr", "2d", "1/3", "2/3", 0.5994], ["Au", "2d", "1/3", "2/3", 0.8304], ["N", "1a", 0, 0, 0], ["N", "2d", "1/3", "2/3", 0.3401], ["Cl", "1b", 0, 0, 0.5]], "relaxed_in": "r²SCAN", "starting_structure": "a calculated one, made by putting other elements into a structure from the Materials Project or the Crystallography Open Database and relaxing it with the learned potential PET-OMat"}, "ground_state": {"method": "r²SCAN", "program": "dft", "energy_above_hull_meV_per_atom": 5, "magnetic_order": "none"}, "notes_on_the_results": {"notes": ["Holes, whose edge lies at M: 12.7 mₑ in the ab plane and 130 along c, with a harmonic mean of 18.1. Their density-of-states mass, with all bands and valleys, is 27.7 mₑ. Two bands meet at the edge, to within 5 meV.", "The remaining notes are on the crystal's structure and ground state.", "In our tests on compounds of Rh, Ir, Pd, Pt or Au with oxygen or a halogen, so narrow a gap in r²SCAN was typically 45 to 65% narrower than HSE06's, which may itself be too wide."]}, "run_times": {"this_property": ["r²SCAN single point with band energies (12 atoms, 144 k-points, bands at 27 k-points): 17 s on 4 vCPUs (AMD EPYC).", "r²SCAN single point with band energies, 5 runs (12 atoms, 144 k-points): from 13 s (bands at 164 k-points) to 24 s (bands at 320 k-points) on 16 vCPUs, summing to 92 s.", "BoltzTraP2, band interpolation and Boltzmann transport (12 atoms, 11 bands, 544 irreducible k-points): 26 s on 4 vCPUs (AMD EPYC).", "Together these used 27 vCPU-minutes."]}}